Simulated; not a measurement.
{"formula": "Y5Ga2Sn2", "space_group": "Cmce", "property": "plasma frequency and Fermi velocity", "method": {"name": "r²SCAN", "program": "The DFT code and BoltzTraP2 26.3.1", "known_error": "In our tests on 28 metals, its plasma frequencies missed the measured ones by 13% in the median and were mostly too high, most of all in the magnets Fe and FeSn, at 1.7 and 2.6 times the measured."}, "notes": ["BoltzTraP2 interpolated the bands from 1385 irreducible k-points. The sums over the Fermi surface are at 300 K, without spin–orbit coupling. The plasma frequency is Drude's, unscreened. All electrons are taken to have one mean free path λ, which isn't calculated. Correlations that make electrons heavier are left out."], "values": {"plasma_frequency_eV": 1.94, "rms_fermi_velocity_1e5_m_per_s": 2.82, "resistivity_times_mean_free_path_1e-16_ohm_m2": 40.0, "lowest_plasma_frequency_eV": 1.8, "highest_plasma_frequency_eV": 2.1, "resistivity_times_mean_free_path_along_best_axis_1e-16_ohm_m2": 33.6, "resistivity_times_mean_free_path_along_worst_axis_1e-16_ohm_m2": 45.3}, "structure": {"cell": {"a": 15.46, "b": 7.97, "c": 7.856}, "sites": [["Y", "4a", 0, 0, 0], ["Y", "16g", 0.1331, 0.1756, 0.327], ["Ga", "8f", 0, 0.1192, 0.6201], ["Sn", "8d", 0.209, 0, 0]], "relaxed_in": "r²SCAN", "starting_structure": "a calculated one from the Alexandria database"}, "ground_state": {"method": "r²SCAN", "program": "dft", "energy_above_hull_meV_per_atom": 55, "magnetic_order": "none"}, "notes_on_the_results": {"notes": ["The plasma frequency is 2.10 eV along c, 1.91 along a and 1.80 along b, with a root mean square of 1.94. On their own k-mesh, these sums have 0.49 states per eV and atom at the Fermi level.", "The resistivity times λ is 33.6 × 10⁻¹⁶ Ω m² along c, 43.1 along a and 45.3 along b, with a harmonic mean of 40.0."]}, "run_times": {"this_property": ["r²SCAN single point with band energies, 9 runs (18 atoms, 90 k-points): from 27 s (bands at 36 k-points) to 3.8 min (bands at 1,385 k-points) on 16 vCPUs (Intel Xeon), summing to 14 min.", "BoltzTraP2, band interpolation and Boltzmann transport, 5 runs (18 atoms, 8 bands): from 2 s (36 irreducible k-points) to 11 s (1,385 irreducible k-points) on 4 vCPUs (Intel Xeon), summing to 23 s.", "Together these used 3.8 vCPU-hours."]}}